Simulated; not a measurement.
{"material": "amorphous SiO₂/largely crystalline HfO₂ with an oxide layer of 75% V and 25% Sn", "family": "dipole layers between amorphous silica and largely crystalline hafnia", "design": {"dopant": "Sn", "codopant": "V", "share": 75}, "added_cations_1e14_per_cm2": {"Sn": 1.81, "V": 5.44}, "method": "Learned potentials made this structure. NEP89 quenched the two films, and PET-MAD relaxed them, and then, with every mass set to 25 u, melted the middle of the stack at 5000 K, held it at 3200 K for 4.5 ps, cooled it to 1400 K in 9 ps and then to 100 K, and relaxed it. r²SCAN at 500 eV (PAW, Γ point, dipole correction) then relaxed it for up to 12 steps, towards 0.12 eV/Å. Atoms tagged 0 stayed where the potentials put them, and those tagged 2 moved as one body. The undoped stacks' and crystalline oxides' values were calculated beforehand in the DFT code, with the same PAW files. A threshold shift is the vacuum step of a blank, which is the same stack with a layer of HfO₂, less this stack's.", "check_against_measurements": "This method missed its check: for six elements, differences between mean shifts were 0.32 V off, where 0.25 was allowed and predicting no change gives 0.44. That supports a large change's direction, and not its size. The other quantities are unchecked. No measured shift was compared for Sn. No measured shift was compared for V.", "limits": "There is no silicon channel, gate metal or fixed charge, and the layer was put at the interface by hand. The potentials have no explicit long-range electrostatics. PET-MAD's energies favour large dipoles more than r²SCAN's do, so it probably exaggerates differences between layers. The slab's free faces can set its gap. The melt's height is fixed by an assumed volume for each oxide, which the added thickness mostly repeats.", "note": "This is one small glass. Its step scatters from glass to glass by 0.6 to 1.2 V, depending on the layer, so only the mean of many is a prediction. A state's shares are as the DFT code divides it among the atoms, and another division would give other shares.", "zero_of_the_shifts": "The blank only adds HfO₂ to HfO₂, which should shift nothing, yet its vacuum step lies 0.26 ± 0.05 V from that of the stack with no layer, for an unknown cause. So the zero of these shifts is unsure by about that much, and those from the blank were mostly more negative than the measured ones. This layer's mean shift is negative from the blank and positive from the stack with no layer, so the calculation doesn't show which way it moves a threshold.", "threshold_shift_of_all_cells_V": {"mean": -0.144, "standard_error": 0.078, "cells": 119, "mean_from_the_stack_with_no_layer": 0.134}, "r2SCAN": {"vacuum_step_hafnia_less_silica_eV": -1.22, "slab_gap_eV": 2.277, "highest_filled_state_shares": {"O": 0.96, "Si": 0.0, "Hf": 0.04, "V": 0.0, "Sn": 0.0}, "lowest_empty_state_shares": {"O": 0.24, "Si": 0.0, "Hf": 0.02, "V": 0.73, "Sn": 0.0}, "threshold_shift_V": -0.457, "largest_force_left_eV_per_angstrom": 0.321, "dopants": {"Sn": {"effective_coordination_number": 5.41, "oxygen_bond_angstrom": 2.029, "share_of_its_oxygens_on_Si": 0.1, "share_of_its_oxygens_on_Hf": 0.8}, "V": {"effective_coordination_number": 3.74, "oxygen_bond_angstrom": 1.722, "share_of_its_oxygens_on_Si": 0.13, "share_of_its_oxygens_on_Hf": 0.57}}, "Si_O_Si_bridges": 46, "oxygens_on_one_Si": 4, "O_O_bonds": 0}, "structure_from_the_learned_potentials": {"cell_angstrom": [10.5, 10.5, 30.0], "elements": "O O O O Si O O Si Si Si O O Si O O O O Si Si O O O O O Si Si O Si O O O O O Si Si Si O Si Si Si Si O O O O O O Si O O O O O O O O O O Si Si Si O O Si O O Si O O O Si O O O Hf O O Hf O O O Hf O O Hf O Hf Hf O O O O Hf Hf Hf O O O Hf Hf O O O O O O O Hf Hf Hf Hf O O Hf Hf O O O O Hf O O Hf Hf O Hf O Hf O O O Hf O O O O O O Hf O O O O O O O O V O V Sn O O V O O V O O O O O O O O Sn V O O O V", "tags": "010010111110011101101110100110101000000001110010011010100001000001101110212112121222212221121112211222222211111112221111121121121212121222221211111111111111111111111111111", "positions_angstrom": [[6.782, 2.084, 7.505], [8.839, 8.441, 10.718], [2.41, 1.189, 8.303], [6.141, 0.869, 5.266], [0.92, 6.38, 12.164], [6.708, 7.78, 6.534], [4.89, 7.696, 12.105], [0.028, 0.923, 11.462], [0.077, 5.259, 9.766], [4.742, 9.107, 12.906], [2.627, 3.565, 12.133], [4.824, 8.987, 5.386], [7.979, 6.825, 6.952], [4.99, 2.325, 11.973], [4.556, 6.246, 9.799], [1.092, 6.319, 10.541], [10.348, 5.186, 8.187], [2.499, 0.348, 9.681], [8.289, 7.141, 9.898], [9.706, 1.882, 7.908], [1.462, 0.905, 10.754], [9.857, 8.461, 15.786], [9.116, 5.791, 10.264], [5.014, 4.557, 7.702], [5.217, 0.956, 11.122], [10.426, 5.354, 6.572], [1.465, 5.712, 6.12], [1.002, 3.574, 11.875], [2.174, 9.31, 9.309], [2.702, 5.34, 8.398], [0.564, 3.799, 10.307], [10.083, 3.88, 6.015], [9.018, 0.421, 14.724], [9.359, 0.531, 8.742], [7.016, 2.098, 5.892], [4.957, 0.007, 5.994], [5.346, 5.989, 5.444], [6.513, 0.741, 8.362], [1.21, 9.049, 8.026], [5.143, 7.518, 6.054], [9.977, 2.309, 6.361], [6.846, 6.802, 10.578], [10.224, 10.081, 12.3], [0.433, 4.891, 12.628], [9.336, 6.486, 6.076], [7.905, 10.429, 8.381], [3.907, 0.45, 10.367], [2.366, 6.455, 7.271], [0.948, 1.643, 6.026], [5.598, 10.244, 12.109], [6.253, 1.166, 9.901], [7.331, 5.355, 7.141], [10.366, 7.485, 12.632], [8.602, 1.874, 5.552], [4.048, 3.627, 9.973], [1.222, 7.476, 7.816], [6.362, 3.542, 5.492], [3.753, 7.246, 6.917], [2.174, 0.802, 6.706], [5.368, 6.457, 11.181], [5.979, 4.816, 6.422], [10.334, 9.829, 8.301], [5.356, 10.391, 7.591], [4.13, 4.898, 9.019], [1.809, 9.721, 6.678], [2.299, 6.715, 12.965], [4.174, 3.674, 11.601], [3.577, 0.885, 5.886], [9.409, 0.974, 10.296], [5.038, 5.028, 11.976], [9.391, 8.692, 12.219], [8.545, 7.534, 8.272], [7.732, 5.55, 22.908], [2.582, 4.119, 20.863], [2.48, 6.669, 23.205], [2.626, 9.38, 20.456], [8.461, 2.29, 18.894], [9.482, 1.417, 23.206], [6.305, 1.828, 17.905], [7.73, 8.076, 22.716], [3.743, 6.128, 15.118], [4.23, 4.085, 24.305], [4.222, 2.828, 22.722], [5.981, 8.041, 24.668], [2.48, 1.42, 23.206], [9.473, 4.275, 20.908], [5.982, 6.667, 23.2], [4.23, 9.334, 24.303], [2.483, 5.235, 24.734], [4.204, 1.259, 19.221], [4.276, 4.296, 19.045], [0.727, 8.075, 22.718], [0.607, 8.916, 17.333], [9.47, 5.773, 19.368], [4.184, 8.13, 20.629], [5.984, 5.233, 24.728], [0.729, 2.826, 22.723], [0.598, 9.842, 19.245], [7.488, 8.513, 20.511], [5.982, 1.418, 23.204], [9.481, 2.79, 24.676], [2.478, 8.042, 24.674], [5.981, 10.482, 24.731], [2.482, 10.484, 24.732], [4.23, 0.303, 22.912], [7.73, 2.826, 22.72], [1.975, 8.262, 15.649], [7.798, 3.129, 20.669], [4.333, 2.898, 20.593], [0.756, 3.181, 20.646], [2.676, 5.502, 19.355], [2.367, 6.887, 20.961], [1.13, 0.794, 15.043], [0.73, 9.331, 24.303], [7.731, 9.33, 24.301], [9.482, 10.48, 24.733], [9.872, 0.171, 17.328], [9.755, 5.547, 17.249], [5.965, 6.988, 21.072], [5.984, 5.584, 19.249], [9.645, 6.909, 21.053], [7.732, 0.301, 22.914], [10.113, 1.576, 15.972], [9.443, 0.558, 19.415], [9.48, 8.039, 24.671], [0.631, 8.338, 20.632], [0.747, 4.72, 19.248], [7.732, 4.084, 24.301], [6.091, 1.753, 21.006], [9.48, 5.233, 24.73], [5.602, 9.488, 20.249], [0.732, 4.082, 24.307], [7.565, 10.246, 19.156], [5.98, 2.793, 24.672], [4.292, 6.872, 19.063], [0.732, 0.299, 22.913], [0.733, 5.548, 22.914], [2.48, 2.792, 24.678], [9.483, 6.667, 23.201], [4.222, 8.078, 22.718], [9.475, 1.692, 21.12], [4.23, 5.552, 22.913], [2.474, 1.648, 21.072], [4.211, 0.631, 15.626], [8.251, 8.684, 13.384], [0.402, 7.438, 18.773], [8.372, 2.886, 16.257], [0.729, 4.943, 16.704], [6.033, 4.271, 20.776], [7.399, 3.242, 17.568], [2.647, 10.113, 15.13], [7.672, 7.076, 19.152], [9.308, 9.424, 20.782], [8.6, 9.316, 15.014], [6.302, 4.499, 17.293], [0.784, 1.855, 19.108], [5.779, 10.322, 15.55], [7.833, 4.541, 19.037], [2.158, 5.61, 17.378], [0.662, 3.258, 16.5], [5.384, 9.935, 17.574], [0.987, 5.623, 15.093], [6.555, 0.992, 14.857], [3.206, 9.53, 13.266], [0.174, 2.261, 12.393], [2.329, 0.517, 19.274], [5.849, 0.381, 18.809], [2.263, 10.088, 17.386], [5.402, 9.028, 14.396], [7.316, 9.26, 16.09], [2.332, 6.696, 14.736]]}, "structure_after_r2SCAN": {"cell_angstrom": [10.5, 10.5, 30.0], "elements": "O O O O Si O O Si Si Si O O Si O O O O Si Si O O O O O Si Si O Si O O O O O Si Si Si O Si Si Si Si O O O O O O Si O O O O O O O O O O Si Si Si O O Si O O Si O O O Si O O O Hf O O Hf O O O Hf O O Hf O Hf Hf O O O O Hf Hf Hf O O O Hf Hf O O O O O O O Hf Hf Hf Hf O O Hf Hf O O O O Hf O O Hf Hf O Hf O Hf O O O Hf O O O O O O Hf O O O O O O O O V O V Sn O O V O O V O O O O O O O O Sn V O O O V", "tags": "010010111110011101101110100110101000000001110010011010100001000001101110212112121222212221121112211222222211111112221111121121121212121222221211111111111111111111111111111", "positions_angstrom": [[6.782, 2.084, 7.505], [8.831, 8.361, 10.854], [2.41, 1.189, 8.303], [6.141, 0.869, 5.266], [1.286, 6.414, 12.036], [6.708, 7.78, 6.534], [5.387, 7.552, 12.186], [0.031, 1.007, 11.443], [0.212, 5.254, 9.742], [5.258, 8.9, 13.052], [2.715, 3.516, 12.139], [4.824, 8.987, 5.386], [7.979, 6.825, 6.952], [5.013, 2.234, 11.974], [4.536, 6.217, 9.874], [1.321, 6.272, 10.416], [10.348, 5.186, 8.187], [2.501, 0.344, 9.683], [8.39, 7.098, 9.898], [9.706, 1.882, 7.908], [1.469, 0.931, 10.742], [10.39, 8.074, 16.087], [9.313, 5.839, 10.319], [5.014, 4.557, 7.702], [5.222, 0.867, 11.131], [10.426, 5.354, 6.572], [1.465, 5.712, 6.12], [1.096, 3.614, 11.888], [2.161, 9.31, 9.313], [2.702, 5.34, 8.398], [0.657, 3.797, 10.314], [10.083, 3.88, 6.015], [9.953, 0.055, 14.841], [9.359, 0.531, 8.742], [7.016, 2.098, 5.892], [4.957, 0.007, 5.994], [5.346, 5.989, 5.444], [6.513, 0.741, 8.362], [1.21, 9.049, 8.026], [5.143, 7.518, 6.054], [9.977, 2.309, 6.361], [6.942, 6.574, 10.391], [10.185, 10.174, 12.259], [0.655, 5.01, 12.605], [9.336, 6.486, 6.076], [7.905, 10.429, 8.381], [3.898, 0.364, 10.406], [2.366, 6.455, 7.271], [0.948, 1.643, 6.026], [5.641, 10.178, 12.13], [6.239, 1.115, 9.906], [7.331, 5.355, 7.141], [10.925, 7.702, 12.416], [8.602, 1.874, 5.552], [4.074, 3.602, 9.953], [1.222, 7.476, 7.816], [6.362, 3.542, 5.492], [3.753, 7.246, 6.917], [2.174, 0.802, 6.706], [5.532, 6.313, 11.154], [5.979, 4.816, 6.422], [10.334, 9.829, 8.301], [5.356, 10.391, 7.591], [4.13, 4.898, 9.019], [1.809, 9.721, 6.678], [2.741, 6.629, 12.709], [4.246, 3.601, 11.578], [3.577, 0.885, 5.886], [9.412, 1.037, 10.276], [5.196, 4.895, 11.941], [9.644, 8.66, 12.232], [8.545, 7.534, 8.272], [8.574, 5.125, 23.033], [3.428, 3.695, 20.999], [3.322, 6.244, 23.33], [3.481, 8.942, 20.53], [9.026, 1.728, 19.061], [10.324, 0.992, 23.331], [7.127, 1.069, 17.623], [8.572, 7.651, 22.841], [4.458, 6.359, 14.79], [5.072, 3.66, 24.43], [5.064, 2.404, 22.846], [6.822, 7.616, 24.792], [3.322, 0.995, 23.331], [10.265, 3.854, 20.998], [6.824, 6.242, 23.324], [5.072, 8.909, 24.428], [3.325, 4.81, 24.859], [5.085, 0.81, 19.343], [5.073, 3.814, 19.148], [1.569, 7.65, 22.843], [1.332, 8.546, 17.48], [10.284, 5.334, 19.443], [5.036, 7.674, 20.75], [6.826, 4.808, 24.853], [1.57, 2.401, 22.848], [1.421, 9.465, 19.406], [8.331, 8.023, 20.629], [6.823, 0.993, 23.329], [10.323, 2.365, 24.801], [3.32, 7.617, 24.799], [6.822, 10.057, 24.856], [3.324, 10.059, 24.857], [5.072, -0.122, 23.037], [8.572, 2.4, 22.845], [2.553, 8.104, 15.831], [8.595, 2.718, 20.805], [5.17, 2.461, 20.72], [1.572, 2.795, 20.779], [3.511, 5.056, 19.466], [3.217, 6.462, 21.076], [2.042, 0.616, 15.172], [1.572, 8.906, 24.428], [8.573, 8.905, 24.426], [10.323, 10.055, 24.858], [10.735, -0.121, 17.461], [10.702, 5.227, 17.321], [6.807, 6.555, 21.201], [6.817, 5.094, 19.269], [10.456, 6.486, 21.146], [8.573, -0.124, 23.039], [10.99, 1.301, 16.099], [10.202, 0.102, 19.564], [10.322, 7.614, 24.796], [1.464, 7.914, 20.755], [1.585, 4.362, 19.45], [8.574, 3.659, 24.426], [6.918, 1.35, 21.17], [10.322, 4.808, 24.855], [6.465, 9.055, 20.452], [1.573, 3.657, 24.432], [8.396, 9.651, 19.191], [6.822, 2.368, 24.797], [5.143, 6.408, 19.176], [1.573, -0.126, 23.038], [1.575, 5.123, 23.039], [3.321, 2.368, 24.803], [10.325, 6.242, 23.326], [5.064, 7.653, 22.843], [10.308, 1.275, 21.222], [5.072, 5.127, 23.038], [3.322, 1.224, 21.191], [5.059, 0.523, 15.785], [8.818, 8.405, 13.633], [1.201, 7.065, 18.887], [9.215, 2.481, 16.406], [1.61, 4.75, 16.544], [6.864, 3.862, 20.849], [8.124, 2.615, 17.66], [3.479, 9.908, 15.561], [8.48, 6.59, 19.241], [10.13, 8.995, 20.916], [9.318, 9.052, 15.208], [7.013, 3.868, 17.428], [1.607, 1.497, 19.22], [6.653, 10.405, 15.432], [8.679, 4.05, 19.047], [2.982, 5.145, 17.446], [1.476, 3.077, 16.252], [5.946, 9.245, 17.875], [1.839, 5.715, 15.062], [7.345, 0.991, 14.532], [3.774, 8.938, 13.753], [0.218, 2.328, 12.396], [3.156, 0.133, 19.444], [6.619, -0.226, 18.871], [3.064, 9.778, 17.573], [6.206, 9.046, 14.361], [7.981, 9.368, 16.21], [3.021, 6.889, 14.464]]}, "run_times": ["melt and quench of 2 cells with the learned potential PET-MAD, 64 runs (171 atoms): 2,137 to 6,844 s each on 4 vCPUs (AMD EPYC, Intel Xeon).", "r²SCAN relaxation, 128 runs (171 atoms): 112 to 1,856 s each on 16 vCPUs (AMD EPYC, Intel Xeon).", "HSE06 single point, 4 runs (171 atoms): 634 to 1,281 s each on 16 vCPUs (AMD EPYC, Intel Xeon)."]}